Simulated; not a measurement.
{"formula": "Ba4IrIn", "space_group": "C2/c", "property": "relaxed structure and formation energy", "method": {"name": "r²SCAN", "program": "our DFT code", "known_error": "On alloys and other crystals with few anions or none in our tests, it missed measured formation enthalpies by 0.05 eV per atom and volumes by 1.5% on average. Its competing phases and elements may have used any of our builds. Put on one zero, their energies agreed within 0.13 meV per atom in nine of ten, but about one magnetic run in fifty ended in another state."}, "notes": ["A learned potential took the relaxation's first steps, and DFT finished it. No distortion of lower symmetry was looked for, except any that an order of spins or orbitals brings, so the crystal may be unstable against one.", "The values with spin–orbit coupling rest on a further run, with no atom moved and the spins started along c. All the others leave it out. In our tests on six compounds, our DFT code and VASP differed by 0.01 eV per atom on average in the coupling's effect on the formation energy.", "The hull is built from a list of measured and predicted phases of these elements, in the same method. Most of those were relaxed by a learned potential and then loosely by DFT, which in a few left the potential's cell as it was.", "In our tests the cohesive energies of 22 transition metals missed by 0.4 eV per atom on average, and a compound carries its elements' errors in proportion.", "The states at the Fermi level are averaged over about 0.1 eV.", "A label such as Ba1 counts that element's sites, in the structure's order.", "The formation energy is relative to bcc Ba, fcc Ir and tetragonal In.", "Our list of phases has no other structure of this formula, so none was compared."], "caution": "Some of these results are doubtful; see the notes after them.", "values": {"formation_energy_eV_per_atom": -0.309, "energy_above_hull_meV_per_atom": 42, "cohesive_energy_eV_per_atom": 3.25, "band_gap_eV": 0.0, "states_at_fermi_level_per_eV_per_atom": 0.48, "unenhanced_sommerfeld_coefficient_mJ_per_K2_per_mol_of_atoms": 1.13, "density_g_per_cm3": 5.97, "volume_Å3_per_atom": 39.7, "magnetic_order": "ferromagnetic", "kind_of_order_is_decided_in_this_method": false, "net_moment_μB_per_formula_unit": 0.06, "formation_energy_with_spin_orbit_eV_per_atom": -0.295, "band_gap_with_spin_orbit_eV": 0.0, "states_at_fermi_level_with_spin_orbit_per_eV_per_atom": 0.49, "dimensions_of_bonding": 3, "is_polar": false, "nearest_neighbours_Å": {"Ba–Ir": 3.1, "Ba–In": 3.65}, "neighbours": {"Ba1": "2 Ir at 3.10 and 3.12 Å (67° apart), 2 In at 3.68 Å and 7 Ba at 3.87 to 4.09 Å", "Ba2": "2 Ir at 3.35 and 3.41 Å, 3 In (1 at 3.65, 1 at 3.95 and 1 at 4.14 Å) and 7 Ba at 3.87 to 4.07 Å", "Ir": "8 Ba at 3.10 to 3.41 Å and 2 Ir at 3.42 Å", "In": "10 Ba at 3.65 to 4.14 Å"}, "lowest_mixture_of_other_formulas": [{"formula": "Ba28In11", "space_group": "Imm2", "share_of_atoms": 0.591, "formation_energy_eV_per_atom": -0.395, "structure_is_by_analogy": true}, {"formula": "Ba8Ir7", "space_group": "P-6m2", "share_of_atoms": 0.318, "formation_energy_eV_per_atom": -0.312, "structure_is_from": "our own calculations"}, {"formula": "Ba4Ir", "space_group": "Cmmm", "share_of_atoms": 0.091, "formation_energy_eV_per_atom": -0.211, "structure_is_from": "OQMD"}], "energy_above_that_mixture_meV_per_atom": 42}, "structure": {"cell": {"a": 9.926, "b": 14.903, "c": 6.835, "beta": 109.54}, "sites": [["Ba", "8f", 0.1093, 0.1604, 0.0521], ["Ba", "8f", 0.2117, 0.4261, 0.3688], ["Ir", "4e", 0, 0.9997, 0.25], ["In", "4e", 0, 0.6316, 0.25]], "relaxed_in": "r²SCAN", "before_relaxation": {"source": "a calculated one from the Alexandria database", "space_group": "C2/c", "cell": {"a": 10.024, "b": 14.993, "c": 6.917, "beta": 109.54}, "sites": [["Ba", "8f", 0.1101, 0.1626, 0.0518], ["Ba", "8f", 0.2134, 0.4258, 0.3689], ["Ir", "4e", 0, 0.9998, 0.25], ["In", "4e", 0, 0.6299, 0.25]]}}, "notes_on_the_results": {"notes": ["In a separate calculation of its elastic constants at 0 K, a strain lowered the structure's energy, so it came out mechanically unstable. These values are for it undistorted.", "The relaxed crystal is itself among the listed phases, one from Alexandria.", "The magnetic order is undecided, since no order with opposed spins was tried. DFT often gives a metal weak moments that the real one lacks, so this one's may not be real."]}, "run_times": {"relaxation_and_ground_state": ["The learned potential PET-MAD, first guess at the structure, which DFT may not use (12 atoms): 16 s on 4 vCPUs (AMD EPYC).", "Our DFT code, r²SCAN single point, 2 runs (12 atoms): 21 s (80 k-points, light settings) and 38 s (24 k-points, spin-polarised) on 4 vCPUs (AMD EPYC).", "Our DFT code, r²SCAN single point, 2 runs (12 atoms, 80 k-points, spin-polarised, light settings): 16 to 19 s each on 16 vCPUs (AMD EPYC).", "Our DFT code, r²SCAN relaxation, 3 runs (12 atoms): from 27 s (200 k-points, 4 steps) to 60 s (96 k-points, spin-polarised, 6 steps) on 16 vCPUs (AMD EPYC), summing to 2.3 min.", "Our DFT code, r²SCAN single point with band energies (12 atoms, 200 k-points, bands at 159 k-points, spin-polarised): 66 s on 16 vCPUs (AMD EPYC).", "Our DFT code, r²SCAN single point with density of states (12 atoms, 45 k-points, 360-point k-mesh for the density of states, spin-polarised): 42 s on 16 vCPUs (AMD EPYC).", "Our DFT code, r²SCAN+SOC single point with density of states (12 atoms, 45 k-points, 360-point k-mesh for the density of states): 2.4 min on 16 vCPUs (AMD EPYC).", "Together these used 2.0 vCPU-hours."]}}